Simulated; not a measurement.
{"material": "amorphous SiO₂/largely crystalline HfO₂ with an oxide layer of 75% Al and 25% Y", "family": "dipole layers between amorphous silica and largely crystalline hafnia", "design": {"dopant": "Al", "codopant": "Y", "share": 25}, "added_cations_1e14_per_cm2": {"Al": 5.44, "Y": 1.81}, "method": "Learned potentials made this structure. NEP89 quenched the two films, and PET-MAD relaxed them, and then, with every mass set to 25 u, melted the middle of the stack at 5000 K, held it at 3200 K for 4.5 ps, cooled it to 1400 K in 9 ps and then to 100 K, and relaxed it. r²SCAN at 500 eV (PAW, Γ point, dipole correction) then relaxed it for up to 12 steps, towards 0.12 eV/Å. Atoms tagged 0 stayed where the potentials put them, and those tagged 2 moved as one body. The undoped stacks' and crystalline oxides' values were calculated beforehand in the DFT code, with the same PAW files. A threshold shift is the vacuum step of a blank, which is the same stack with a layer of HfO₂, less this stack's.", "check_against_measurements": "This method missed its check: for six elements, differences between mean shifts were 0.32 V off, where 0.25 was allowed and predicting no change gives 0.44. That supports a large change's direction, and not its size. The other quantities are unchecked. Measured with Al alone, in other stacks: +40 mV for each 10¹⁴/cm² (Suarez-Segovia et al., IEEE Electron Device Letters), and +0.12 V for 0.56 nm of its oxide (Zheng et al., IEEE Transactions on Electron Devices, 2022). Measured with Y alone, in other stacks: −0.14 V for 0.1 nm of its oxide, and −0.22 V for 0.7 nm (Zheng et al., IEEE Transactions on Electron Devices, 2022).", "limits": "There is no silicon channel, gate metal or fixed charge, and the layer was put at the interface by hand. The potentials have no explicit long-range electrostatics. PET-MAD's energies favour large dipoles more than r²SCAN's do, so it probably exaggerates differences between layers. The slab's free faces can set its gap. The melt's height is fixed by an assumed volume for each oxide, which the added thickness mostly repeats.", "note": "This is one small glass. Its step scatters from glass to glass by 0.6 to 1.2 V, depending on the layer, so only the mean of many is a prediction. A state's shares are as the DFT code divides it among the atoms, and another division would give other shares.", "zero_of_the_shifts": "The blank only adds HfO₂ to HfO₂, which should shift nothing, yet its vacuum step lies 0.26 ± 0.05 V from that of the stack with no layer, for an unknown cause. So the zero of these shifts is unsure by about that much, and those from the blank were mostly more negative than the measured ones. This layer's mean shift is negative from the blank and positive from the stack with no layer, so the calculation doesn't show which way it moves a threshold.", "threshold_shift_of_all_cells_V": {"mean": -0.074, "standard_error": 0.081, "cells": 128, "mean_from_the_stack_with_no_layer": 0.19}, "r2SCAN": {"vacuum_step_hafnia_less_silica_eV": 0.33, "slab_gap_eV": 4.421, "highest_filled_state_shares": {"Si": 0.0, "O": 0.95, "Hf": 0.05, "Y": 0.0, "Al": 0.0}, "lowest_empty_state_shares": {"Si": 0.02, "O": 0.53, "Hf": 0.37, "Y": 0.05, "Al": 0.03}, "threshold_shift_V": -0.726, "largest_force_left_eV_per_angstrom": 0.064, "dopants": {"Al": {"effective_coordination_number": 4.51, "oxygen_bond_angstrom": 1.814, "share_of_its_oxygens_on_Si": 0.42, "share_of_its_oxygens_on_Hf": 0.54}, "Y": {"effective_coordination_number": 5.62, "oxygen_bond_angstrom": 2.291, "share_of_its_oxygens_on_Si": 0.33, "share_of_its_oxygens_on_Hf": 0.58}}, "Si_O_Si_bridges": 42, "oxygens_on_one_Si": 12, "O_O_bonds": 0}, "structure_from_the_learned_potentials": {"cell_angstrom": [10.5, 10.5, 30.0], "elements": "Si O O Si Si Si Si O O Si Si O Si O O O O O O Si O O Si O O O O Si O Si O Si O O O O O O Si O O O Si O Si O Si Si O Si O Si Si O O Si O O O O O O O Si O Si O O O O O O O O O O Hf O O O O O O Hf Hf O Hf Hf Hf Hf O Hf O O Hf Hf Hf O O O O O O Hf Hf O O O O O O O Hf O O Hf O O O O O Hf O Hf O O O O O O O Hf O Hf O Hf Hf O O O Hf O Hf Hf O Y O O Al O O O O Al O Al Al O Al O Al Y O O", "tags": "11100111110010101000110110011010100010101011100001110010100110110111010111121121121111111211121121112122112111212211122121112212122112112111221111111111111111111111", "positions_angstrom": [[9.664, 0.332, 13.671], [3.835, 3.976, 11.046], [2.999, 2.151, 12.985], [3.596, 3.694, 6.814], [5.059, 10.08, 8.634], [6.1, 7.106, 11.265], [2.1, 7.43, 14.616], [8.701, 8.394, 11.55], [7.92, 3.748, 11.01], [1.599, 7.185, 11.69], [6.963, 6.134, 8.401], [6.933, 4.547, 8.692], [10.008, 9.268, 11.111], [4.485, 0.013, 5.424], [3.497, 10.265, 12.282], [4.47, 0.942, 7.938], [1.558, 3.457, 14.932], [0.477, 1.61, 8.081], [4.698, 9.013, 7.486], [1.615, 8.083, 7.273], [3.382, 5.136, 13.504], [10.152, 5.696, 9.548], [4.222, 6.594, 6.767], [10.401, 3.761, 11.519], [4.899, 6.108, 11.474], [10.227, 4.294, 7.423], [6.672, 10.283, 8.801], [4.021, 9.055, 11.287], [5.71, 4.163, 13.002], [5.058, 1.201, 6.421], [9.233, 5.827, 12.215], [3.952, 9.093, 6.022], [9.901, 10.306, 9.882], [4.401, 7.62, 5.486], [2.312, 8.982, 6.064], [0.42, 6.954, 7.2], [3.018, 7.857, 11.4], [8.428, 6.353, 7.699], [4.262, 3.04, 9.806], [5.656, 6.439, 7.509], [0.611, 8.128, 10.836], [4.059, 3.789, 8.362], [3.966, 1.412, 11.973], [3.588, 1.651, 10.405], [7.241, 3.273, 9.625], [4.502, 2.638, 5.97], [7.608, 0.792, 7.902], [0.862, 3.185, 7.898], [8.03, 2.126, 8.773], [8.589, 7.214, 12.672], [0.024, 1.707, 13.809], [0.634, 4.707, 10.415], [9.959, 5.845, 7.94], [2.048, 3.235, 6.798], [5.33, 9.92, 14.342], [10.395, 0.1, 8.335], [6.817, 6.965, 9.829], [1.39, 3.783, 9.325], [3.802, 5.15, 6.166], [4.12, 9.667, 9.838], [5.49, 1.371, 12.454], [8.996, 0.065, 7.472], [2.526, 6.244, 15.648], [4.391, 4.802, 12.312], [0.916, 9.347, 8.074], [8.959, 4.2, 12.183], [5.813, 2.628, 9.924], [5.526, 8.594, 11.634], [6.688, 1.162, 6.586], [1.671, 5.694, 11.138], [2.917, 7.122, 7.682], [6.976, 6.903, 12.642], [4.289, 3.416, 20.127], [2.326, 4.117, 17.368], [6.487, 1.881, 19.707], [6.8, 0.412, 24.576], [9.038, 8.502, 15.975], [9.911, 2.769, 19.245], [8.73, 6.188, 22.936], [8.983, 7.046, 17.3], [1.238, 6.617, 18.102], [9.994, 4.148, 22.195], [8.528, 3.737, 13.672], [6.589, 2.054, 17.474], [10.196, 7.704, 18.941], [6.569, 6.932, 18.329], [0.664, 4.593, 18.396], [5.251, 7.05, 20.036], [0.234, 2.528, 21.098], [5.327, 5.988, 23.446], [9.068, 10.13, 19.927], [5.626, 2.459, 21.516], [6.18, 1.85, 15.283], [3.64, 9.58, 23.404], [7.131, 10.46, 19.839], [10.358, 6.084, 21.668], [7.666, 7.766, 22.23], [9.73, 4.629, 17.025], [6.248, 4.074, 18.098], [8.181, 0.958, 17.903], [6.712, 4.99, 24.42], [6.845, 5.768, 15.542], [0.432, 7.689, 22.7], [5.56, 10.031, 23.386], [3.919, 0.097, 18.58], [6.546, 8.635, 20.574], [7.474, 2.855, 22.486], [6.292, 6.222, 21.608], [3.944, 5.972, 18.705], [3.833, 7.527, 21.288], [2.052, 2.652, 22.321], [0.992, 8.517, 20.11], [2.804, 0.723, 22.149], [6.125, 8.059, 23.556], [8.882, 7.663, 14.171], [6.296, 3.874, 14.84], [2.302, 0.351, 14.892], [6.445, 0.444, 21.769], [4.686, 4.275, 22.423], [0.976, 0.836, 20.179], [3.573, 6.72, 23.948], [2.919, 4.222, 21.487], [4.334, 8.516, 18.778], [10.135, 0.862, 18.542], [8.608, 9.446, 22.847], [9.952, 0.98, 22.291], [0.503, 1.328, 16.796], [8.964, 2.576, 24.525], [10.248, 9.365, 17.527], [1.9, 5.814, 21.914], [4.52, 1.466, 22.972], [7.711, 5.38, 17.282], [10.02, 5.719, 19.684], [8.242, 1.104, 23.407], [9.143, 7.704, 20.793], [10.307, 9.472, 21.559], [8.366, 4.231, 23.621], [5.941, 10.176, 18.127], [3.831, 0.524, 20.482], [7.1, 8.721, 16.149], [2.523, 7.847, 22.704], [1.518, 9.778, 22.452], [4.155, 3.987, 18.133], [2.939, 7.539, 17.528], [4.48, 1.875, 17.758], [5.78, 7.724, 14.6], [2.483, 9.725, 17.484], [7.754, 3.391, 16.326], [3.599, 9.951, 14.122], [1.221, 7.162, 13.275], [10.03, 10.081, 15.069], [4.53, 4.112, 15.86], [1.343, 8.36, 15.698], [5.919, 8.404, 17.512], [8.07, 0.47, 13.575], [6.361, 0.778, 13.872], [2.92, 4.563, 15.182], [10.399, 10.103, 12.429], [1.116, 10.143, 16.225], [3.444, 8.206, 14.093], [1.764, 1.917, 14.141], [9.849, 3.08, 15.497], [1.571, 3.807, 20.053], [4.651, 7.776, 16.412]]}, "structure_after_r2SCAN": {"cell_angstrom": [10.5, 10.5, 30.0], "elements": "Si O O Si Si Si Si O O Si Si O Si O O O O O O Si O O Si O O O O Si O Si O Si O O O O O O Si O O O Si O Si O Si Si O Si O Si Si O O Si O O O O O O O Si O Si O O O O O O O O O O Hf O O O O O O Hf Hf O Hf Hf Hf Hf O Hf O O Hf Hf Hf O O O O O O Hf Hf O O O O O O O Hf O O Hf O O O O O Hf O Hf O O O O O O O Hf O Hf O Hf Hf O O O Hf O Hf Hf O Y O O Al O O O O Al O Al Al O Al O Al Y O O", "tags": "11100111110010101000110110011010100010101011100001110010100110110111010111121121121111111211121121112122112111212211122121112212122112112111221111111111111111111111", "positions_angstrom": [[9.796, 0.55, 13.618], [3.884, 4.069, 11.04], [3.151, 2.29, 12.984], [3.596, 3.694, 6.814], [5.059, 10.08, 8.634], [6.133, 7.168, 11.251], [2.253, 7.625, 14.601], [8.72, 8.515, 11.542], [7.992, 3.808, 10.982], [1.655, 7.256, 11.709], [6.963, 6.134, 8.401], [6.933, 4.547, 8.692], [10.053, 9.354, 11.13], [4.485, 0.013, 5.424], [3.6, 10.379, 12.294], [4.47, 0.942, 7.938], [1.691, 3.655, 14.922], [0.477, 1.61, 8.081], [4.698, 9.013, 7.486], [1.615, 8.083, 7.273], [3.46, 5.246, 13.525], [10.187, 5.727, 9.539], [4.222, 6.594, 6.767], [10.461, 3.85, 11.532], [4.916, 6.196, 11.444], [10.227, 4.294, 7.423], [6.672, 10.283, 8.801], [4.074, 9.135, 11.324], [5.796, 4.283, 12.954], [5.058, 1.201, 6.421], [9.299, 5.943, 12.171], [3.952, 9.093, 6.022], [9.922, 10.348, 9.875], [4.401, 7.62, 5.486], [2.312, 8.982, 6.064], [0.42, 6.954, 7.2], [3.058, 7.951, 11.41], [8.428, 6.353, 7.699], [4.292, 3.104, 9.823], [5.656, 6.439, 7.509], [0.634, 8.189, 10.88], [4.059, 3.789, 8.362], [4.074, 1.509, 11.967], [3.622, 1.722, 10.414], [7.27, 3.289, 9.634], [4.502, 2.638, 5.97], [7.608, 0.792, 7.902], [0.862, 3.185, 7.898], [8.03, 2.126, 8.773], [8.632, 7.316, 12.643], [0.168, 1.917, 13.737], [0.691, 4.764, 10.408], [9.959, 5.845, 7.94], [2.048, 3.235, 6.798], [5.467, 10.151, 14.349], [10.395, 0.1, 8.335], [6.84, 6.999, 9.808], [1.39, 3.783, 9.325], [3.802, 5.15, 6.166], [4.137, 9.702, 9.852], [5.608, 1.49, 12.402], [8.996, 0.065, 7.472], [2.74, 6.492, 15.653], [4.439, 4.897, 12.32], [0.916, 9.347, 8.074], [9.015, 4.31, 12.153], [5.837, 2.668, 9.935], [5.588, 8.667, 11.637], [6.688, 1.162, 6.586], [1.719, 5.775, 11.113], [2.917, 7.122, 7.682], [7.031, 6.954, 12.61], [4.523, 3.735, 20.084], [2.551, 4.439, 17.255], [6.733, 2.239, 19.652], [7.066, 0.778, 24.506], [9.232, 8.728, 15.904], [10.162, 3.108, 19.182], [8.996, 6.554, 22.866], [9.208, 7.306, 17.245], [1.451, 6.929, 18.042], [10.26, 4.514, 22.125], [8.578, 3.896, 13.651], [6.784, 2.349, 17.453], [10.421, 8.032, 18.88], [6.792, 7.26, 18.256], [0.876, 4.923, 18.325], [5.524, 7.395, 19.983], [0.501, 2.895, 21.039], [5.594, 6.354, 23.376], [9.314, 10.493, 19.894], [5.891, 2.832, 21.46], [6.366, 2.106, 15.226], [3.906, 9.946, 23.334], [7.371, 10.814, 19.773], [10.626, 6.44, 21.605], [7.932, 8.132, 22.16], [9.945, 4.896, 16.94], [6.436, 4.409, 18.071], [8.408, 1.296, 17.882], [6.978, 5.356, 24.35], [7.022, 6.024, 15.489], [0.698, 8.055, 22.63], [5.826, 10.397, 23.316], [4.1, 0.397, 18.525], [6.803, 8.987, 20.496], [7.74, 3.221, 22.417], [6.568, 6.576, 21.531], [4.163, 6.29, 18.68], [4.1, 7.892, 21.214], [2.318, 3.017, 22.251], [1.233, 8.874, 20.012], [3.07, 1.089, 22.079], [6.392, 8.425, 23.486], [8.924, 7.83, 14.123], [6.471, 4.114, 14.781], [2.437, 0.553, 14.867], [6.711, 0.81, 21.699], [4.952, 4.641, 22.353], [1.264, 1.217, 20.091], [3.839, 7.086, 23.878], [3.18, 4.587, 21.428], [4.589, 8.85, 18.71], [10.369, 1.185, 18.506], [8.874, 9.812, 22.778], [10.218, 1.346, 22.221], [0.679, 1.579, 16.719], [9.231, 2.941, 24.456], [10.418, 9.654, 17.464], [2.167, 6.18, 21.844], [4.786, 1.832, 22.903], [7.903, 5.66, 17.226], [10.252, 6.039, 19.626], [8.508, 1.47, 23.337], [9.403, 8.055, 20.726], [10.572, 9.826, 21.512], [8.632, 4.597, 23.551], [6.157, 10.537, 18.058], [4.1, 0.814, 20.423], [7.314, 9.016, 16.105], [2.789, 8.213, 22.634], [1.785, 10.144, 22.382], [4.373, 4.291, 18.096], [3.18, 7.812, 17.506], [4.673, 2.184, 17.741], [5.996, 7.968, 14.578], [2.668, 9.984, 17.424], [7.918, 3.673, 16.306], [3.739, 10.134, 14.14], [1.34, 7.258, 13.305], [10.183, 10.312, 15.013], [4.736, 4.364, 15.845], [1.466, 8.587, 15.632], [6.128, 8.743, 17.458], [8.203, 0.689, 13.529], [6.498, 1.0, 13.847], [3.049, 4.756, 15.284], [10.478, 10.24, 12.396], [1.271, 10.366, 16.191], [3.589, 8.394, 14.055], [1.9, 2.123, 14.129], [9.998, 3.289, 15.475], [1.843, 4.174, 19.967], [4.866, 8.077, 16.367]]}, "run_times": ["melt and quench of 2 cells with the learned potential PET-MAD, 64 runs (164 atoms): 2,008 to 5,995 s each on 4 vCPUs (AMD EPYC, Intel Xeon).", "r²SCAN relaxation, 128 runs (164 atoms): 88 to 833 s each on 16 vCPUs (AMD EPYC, Intel Xeon).", "HSE06 single point, 4 runs (164 atoms): 411 to 614 s each on 16 vCPUs (AMD EPYC)."]}